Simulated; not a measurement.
{"formula": "KMnSb", "space_group": "P4/nmm", "property": "orbital make-up of the electronic states", "method": {"name": "r²SCAN+rVV10, with Löwdin's projections of the states", "program": "our DFT code", "known_error": "In our tests on 61 crystals, our DFT code and VASP agreed within 0.05 eV on a centre and 1 point on a share nine times in ten, but another choice of orbitals often changes a share by 10 to 60% of itself, and typically moves a centre by 0.1 eV, or by 0.3 for an early metal's d and 0.7 for a metal's p."}, "notes": ["Our DFT code projects the states on free atoms' orbitals, made orthogonal by Löwdin's method, and our own script averages over energy, so counts and shares are approximate.", "A shell's centre is the mean energy of the middle 80% of its filled states, over all its element's atoms, and its marks are the means around their 10% and 90% points. Its count includes its share of the bonds, so a formally empty shell has one too.", "Energies are from the valence-band top, and states are counted down to −12 eV, or −17 for K 3p, Sb 5s and Sb 5p. A shell may have gaps between its marks, so its centre is a mean and needn't be a level. Weight in a distant band can pull a mark far out, and the centre too.", "The shares of the highest filled and the lowest empty state are means over any states that are degenerate with them. Those within 0.3 eV can differ, since a flatter band nearby can outweigh that state.", "The rest of the states lies in shells that aren't named, such as most elements' outer s, or in no orbital, as between the atoms. At the lowest empty state it is so large that the named shells are a poor description. Most metals' empty p shells aren't projected on, so their neighbours' counts and shares take in part of that weight.", "These states are calculated without spin–orbit coupling, which would split Sb 5p.", "The remaining notes are on the crystal's structure and ground state.", "Without a U, the gap in r²SCAN+rVV10 of a compound with moments on an open d shell can be several times too narrow.", "With spin–orbit coupling a gap in r²SCAN+rVV10 is usually too narrow, so it needn't be nearer the real one than the gap without.", "r²SCAN+rVV10 can choose the wrong magnetic order, or give one to a crystal that really has none."], "values": {"filled_shells": {"K 3p": {"electrons_per_atom": 6.0, "centre_eV": -14.71, "lower_mark_eV": -14.8, "upper_mark_eV": -14.6}, "Mn 3d": {"electrons_per_atom": 5.5, "centre_eV": -3.15, "lower_mark_eV": -3.8, "upper_mark_eV": -1.2}, "Sb 5s": {"electrons_per_atom": 1.7, "centre_eV": -8.93, "lower_mark_eV": -9.5, "upper_mark_eV": -6.3}, "Sb 5p": {"electrons_per_atom": 4.6, "centre_eV": -1.94, "lower_mark_eV": -3.8, "upper_mark_eV": -0.5}}, "shares_within_0.3_eV_of_the_valence_band_top_percent": {"Sb 5p": 62, "Mn 3d": 32, "the rest": 6}, "shares_within_0.3_eV_of_the_conduction_band_bottom_percent": {"Mn 3d": 71, "Sb 5p": 3, "the rest": 26}, "shares_of_the_highest_filled_state_percent": {"Sb 5p": 61, "Mn 3d": 36, "the rest": 4}, "shares_of_the_lowest_empty_state_percent": {"Mn 3d": 36, "Sb 5s": 5, "Sb 5p": 2, "the rest": 58}}, "structure": {"origin_choice": 2, "cell": {"a": 4.626, "c": 8.114}, "sites": [["K", "2c", 0.25, 0.25, 0.3492], ["Mn", "2a", 0.75, 0.25, 0], ["Sb", "2c", 0.25, 0.25, 0.8073]], "relaxed_in": "r²SCAN+rVV10", "starting_structure": "a measured one from the Crystallography Open Database"}, "ground_state": {"method": "r²SCAN+rVV10", "program": "our DFT code", "energy_above_hull_meV_per_atom": 0, "magnetic_order": "antiferromagnetic"}, "notes_on_the_results": {"notes": ["The highest energy at which K 3p holds most of the states is −14.60 eV, and the next band begins 4.70 eV above that."]}, "run_times": {"this_property": ["Our DFT code, r²SCAN+rVV10 single point with density of states (6 atoms, 108 k-points, 1,008-point k-mesh for the density of states, spin-polarised): 27 s on 16 vCPUs (AMD EPYC)."]}}